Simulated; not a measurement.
{"formula": "Sr2ZnSn3", "space_group": "P6_3/mmc", "property": "phonon-limited electrical resistivity", "method": {"name": "An attempt at harmonic phonons and their coupling to the electrons by linear response in r²SCAN, without spin–orbit coupling, and then at the Boltzmann equation, whose result our own script scales to the converged plasma energy", "program": "dft"}, "notes": ["The DFT code relaxed the crystal again in r²SCAN, where its volume is the same. Linear response gave its harmonic phonons and their coupling to the electrons, on a mesh that stands for a supercell 14 Å wide. The electrons' smearing of 0.4 eV, with which the phonons were calculated, can hide a weak charge-density wave. For the sums over the Fermi surface, the phonons and their coupling were interpolated onto a much denser mesh."], "caution": "Some of these results are doubtful; see the notes after them.", "values": {"resistivity_300K_microohm_cm": null}, "structure": {"cell": {"a": 4.614, "c": 19.818}, "sites": [["Sr", "4e", 0, 0, 0.1352], ["Zn", "2c", "1/3", "2/3", 0.25], ["Sn", "2d", "1/3", "2/3", 0.75], ["Sn", "4f", "1/3", "2/3", 0.0303]], "relaxed_in": "r²SCAN", "starting_structure": "a calculated one, made by putting other elements into a structure from the Materials Project or the Crystallography Open Database and relaxing it with the learned potential PET-OMat"}, "ground_state": {"method": "r²SCAN", "program": "dft", "energy_above_hull_meV_per_atom": 0, "magnetic_order": "none"}, "notes_on_the_results": {"notes": ["No value is given. It is a semimetal or a poor metal, with a plasma energy of 1.0 eV in r²SCAN, whose few carriers depend too much on the functional and the mesh.", "The run's numbers follow all the same. They may be far off.", "By the Boltzmann equation, phonons give a perfect crystal 101 μΩ cm at 300 K, as the inverse of its mean conductivity. It is 105 in the plane of a and b, and 92.7 along c.", "Carriers, in r²SCAN: a plasma energy of 1.00 eV, 0.08 states per eV per atom at the Fermi level, and a root mean square speed of 0.38 × 10⁶ m/s. The plasma energy is a root mean square over directions. It is 0.967 in the plane of a and b, and 1.06 along c.", "Scattering: λ = 0.10, and λ_tr = 0.10 with each collision counted by how much it turns the current. Half of λ_tr comes from phonons under 9.6 meV. The lifetime, by Drude's formula, is 48.7 fs.", "In μΩ cm, the resistivity is 1207 λ_tr over the square of the plasma energy in eV, times 0.98 for how fully 300 K excites the phonons, and times 0.81 for the rest: the current favours the states that scatter least, and the bands change within kT of the Fermi level. With only the temperature and the phonons' excitation changed, as in Ziman's formula, it rises by 0.345% per K at 300 K, and falls to 20.8 μΩ cm at 77 K, where that formula errs high. Half of the resistivity at 77 K comes from phonons under 7.3 meV.", "The mean free path, weighted by the current, is 26.7 nm. A square wire 8 nm wide along c, the best of three directions at right angles, would have 268 μΩ cm, if its walls scatter every electron diffusely. Wires in other directions may differ: in our two tests on cubic metals, they gave up to 7% more in NiAl, and about twice as much in ReO₃.", "By Drude's formula, the resistivity is scaled from the plasma energy on the Fermi surface's mesh to the converged one. The mean free path isn't scaled, and its change with the mesh isn't given. With an eighth of the points on the mesh for the Fermi surface, the resistivity comes out 2% lower, and the wire's differs by under 1%. The density of states on the mesh for the Fermi surface is 4% above the converged one, so λ is probably about as much too high. The figure that is given for the states at the Fermi level is the converged one, and not the mesh's. The phonons' own mesh wasn't refined. The phonons were calculated directly at none of the wavevectors that would double the primitive cell, so an instability there could be missed."], "on_the_method": {"known_error": "In our tests it gave 0.35 to 1.6 times the measured resistivities of 37 compounds, and typically 0.85 times. Those runs had passed the checks that this one failed."}}, "run_times": {"this_property": ["r²SCAN single point, 3 runs (12 atoms): from 8 s (50 k-points) to 20 s (363 k-points) on 4 vCPUs (Intel Xeon), summing to 42 s.", "r²SCAN relaxation (12 atoms, 98 k-points, 2 steps): 8 s on 16 vCPUs (Intel Xeon).", "r²SCAN DFPT electron–phonon coupling with its ground state, Boltzmann resistivity and Eliashberg equations (12 atoms, 72 k-points, 9-point q-mesh, 1,944-point fine k- and q-mesh): 3.8 h on 60 vCPUs (Intel Xeon).", "Together these used 229 vCPU-hours."]}}